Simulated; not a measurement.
{"formula": "LaAgSnTe3", "space_group": "Cmcm", "property": "spin–orbit splittings at the band edges", "method": {"name": "r²SCAN with spin–orbit coupling", "program": "dft", "known_error": "In our tests on 11 semiconductors with no atom heavier than tellurium, r²SCAN's split-off energies were typically 5% under the measured ones (in Carrier and Wei, arXiv:cond-mat/0403409), while its gaps are usually too narrow, and its spin splittings have had only one test against measurement (Sakano et al., arXiv:1205.3005)."}, "notes": ["The bands, and so the gap, were made self-consistent with spin–orbit coupling, with no atom moved.", "The crystal has an inversion, which with time reversal keeps every level twofold, so no band's spins are split.", "Coordinates of k are in the reciprocal axes of the conventional cell.", "The remaining notes are on the crystal's structure and ground state.", "r²SCAN+rVV10 puts Cu's and Ag's filled d levels too high, so such a compound's gap is typically 0.6 to 1.1 eV too narrow, and can close."], "values": {"r²SCAN_gap_without_the_coupling_eV": 0.71, "r²SCAN_gap_with_the_coupling_eV": 0.62, "valence_top_at": "near k = (0.15, 0, 0)", "conduction_bottom_at": "zone-boundary point k = (0.5, 0.5, 0)", "valence_spin_splitting_meV": 0, "valence_spin_splitting_coefficient_α_eV_Å": 0, "conduction_spin_splitting_meV": 0, "conduction_spin_splitting_coefficient_α_eV_Å": 0}, "structure": {"cell": {"a": 4.4, "b": 14.668, "c": 11.617}, "sites": [["Ag", "4c", 0, 0.477, 0.25], ["La", "4a", 0, 0, 0], ["Sn", "4c", 0, 0.7688, 0.25], ["Te", "4c", 0, 0.0984, 0.25], ["Te", "8f", 0, 0.3496, 0.0704]], "relaxed_in": "r²SCAN+rVV10", "starting_structure": "a calculated one from the Open Quantum Materials Database"}, "ground_state": {"method": "r²SCAN+rVV10", "program": "dft", "energy_above_hull_meV_per_atom": 88, "magnetic_order": "none"}, "notes_on_the_results": {"notes": ["Without the coupling, neither edge is a threefold level that lies clear of the other bands, so no split-off energy is given."]}, "run_times": {"this_property": ["r²SCAN single point, 2 runs (12 atoms): 37 s (24 k-points) and 60 s (120 k-points) on 4 vCPUs (Intel Xeon).", "r²SCAN single point with band energies (12 atoms, 80 k-points, bands at 83 k-points): 29 s on 16 vCPUs (Intel Xeon).", "r²SCAN single point with band energies (12 atoms, 80 k-points, bands at 12 k-points): 45 s on 4 vCPUs (Intel Xeon).", "r²SCAN+SOC single point with band energies (12 atoms, 48 k-points, with a search for the band edges over many further k-points): 28 s on 16 vCPUs (Intel Xeon).", "Together these used 25 vCPU-minutes."]}}